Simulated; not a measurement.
{"formula": "Ca2La4Sb3N2", "space_group": "I4/mmm", "property": "optical response and colour of a metal", "method": {"name": "r²SCAN+rVV10", "program": "dft", "known_error": "In our tests on 21 metals, its reflectance near 633 nm missed the measured one by 4 percentage points in the median, but by 19 to 28 in copper, TiN and AuAl₂, and in an earlier test by 38 in VN."}, "notes": ["The spectrum is that of independent particles, without local fields or spin–orbit coupling. The free electrons' damping isn't calculated, but taken as 0.1 eV. The transitions between bands are smeared by 0.1 eV, and their lifetimes, which would smooth peaks and dips, are left out.", "A reflectance is a flat surface's at normal incidence, and the colour is that of its mirror reflection in daylight. They and ε are means over polarisations. The film is free-standing and has that mean ε, and the sunlight is AM1.5G. The sphere is far smaller than the wavelength, and a value for a range is a mean over photon energy.", "r²SCAN+rVV10 misplaces the f levels of La, so the transitions from or to them are unreliable.", "The lowest plasmon is taken as the first energy at which ε₁ rises through zero with an ε₂ under 2, or under 5 if that zero is sharp. The strongest peak of energy loss can lie far higher."], "values": {"unscreened_plasma_energy_of_free_electrons_eV": 1.85, "least_unscreened_plasma_energy_over_polarisations_eV": 0.5, "polarisation_of_plasmon_and_onset": "across c", "lowest_plasmon_eV": 0.75, "interband_onset_eV": null, "width_of_clear_window_above_plasmon_eV": 0.4, "reflectance_percent": {"450 nm": 37, "550 nm": 32, "633 nm": 31, "650 nm": 31}, "permittivity_at_633_nm": {"ε1": 10, "ε2": 5.2}, "interband_ε2": {"0.5 eV": 5.5, "0.75 eV": 1.1, "1 eV": 0.35, "1.25 eV": 4.0, "1.5 eV": 5.7, "2 eV": 5.2, "3 eV": 12, "5 eV": 8.0}, "colour_CIELAB": {"L*": 63, "a*": 2, "b*": -6, "C*": 6}, "sunlight_absorbed_by_an_opaque_piece_percent": 68, "daylight_through_a_10_nm_film_percent": 49, "width_of_hyperbolic_range_eV": 0.37, "absorption_of_a_small_sphere_in_water_um2_per_um3": {"400 to 700 nm": 7.1, "700 to 1350 nm": 2.7}, "mean_interband_ε2_from_800_to_2500_nm": 2.8}, "structure": {"cell": {"a": 4.928, "c": 25.684}, "sites": [["Ca", "4e", 0, 0, 0.3031], ["La", "8g", 0, 0.5, 0.0882], ["Sb", "2a", 0, 0, 0], ["Sb", "4e", 0, 0, 0.1793], ["N", "4e", 0, 0, 0.3956]], "relaxed_in": "r²SCAN+rVV10", "starting_structure": "a calculated one from the Alexandria database"}, "ground_state": {"method": "r²SCAN+rVV10", "program": "dft", "energy_above_hull_meV_per_atom": 93, "magnetic_order": "none"}, "notes_on_the_results": {"notes": ["The free electrons' plasma energy is 1.85 eV (2.2 across c and 0.5 along c). The plasmon is given for light polarised across c, where the crystal conducts best. With the transitions between bands, the lowest plasmon lies at 0.75 eV, where that polarisation's ε₁ rises through zero and ε₂, with the free electrons' part, is 1.8. By axis, the lowest plasmons are: 0.75 eV across c and 5.79 eV along c.", "Up to 8 eV, the mean ε₂ of the transitions between bands has a local peak of 16 at 3.4 eV. For light polarised across c, the ε₂ of the transitions between bands is already over 1 at 0.3 eV, the lowest energy that is looked at, so no onset is given. But it falls under 1 higher up. Counting only energies below 5 eV, it stays there longest from 0.70 eV, and that stretch ends at 1.15 eV. It stays under 1 from the plasmon up to 1.15 eV, which is a clear window of 0.40 eV.", "Between 0.5 and 5 eV, a small sphere of it in water absorbs with its most prominent peak at 0.67 eV, where its cross-section for each volume is 17 μm² per μm³ and ε is −3.1 + 2.8i for the polarisation that absorbs most. By 5 eV that cross-section has risen further, to 58. The sphere's plasmon needs ε₁ near −3.5 and a small ε₂.", "From 0.3 eV, the lowest energy that is looked at, to 0.67 eV the crystal is hyperbolic: ε₁ is negative for one polarisation and positive for another, and in both larger in size than ε₂. The loss matters least at 0.49 eV, where ε is −14 + 9.1i across c and 11 + 7.4i along c. Its upper end is set by the negative ε₁, and just beyond it ε is −2.6 + 2.7i across c."]}, "run_times": {"this_property": ["r²SCAN+rVV10 single point with independent-particle optics (11 atoms, 243 k-points, 205 bands, k·p interpolation between the k-points): 91 s on 4 vCPUs (AMD EPYC)."]}}